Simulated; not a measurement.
{"formula": "Ca3Ni8Cu", "space_group": "R-3m", "property": "electric field gradients and quadrupole couplings", "method": {"name": "r²SCAN", "program": "our DFT code", "known_error": "In our tests on 74 crystals, none a known magnet or with a U, 83 quadrupole couplings lay typically 10% from the measured ones, but small ones can be far off, and in four salts with nearly degenerate d orbitals Fe's Mössbauer splittings were mostly 1.6 to 3 times too large."}, "notes": ["The gradients are for atoms at rest. Vzz is the tensor's principal value of largest size. A coupling is the size of eQVzz/h, for the isotope's tabulated quadrupole moment Q (Stone, IAEA, INDC(NDS)-0833, 2021). A site's number counts its element's sites in the structure's order.", "The gradients are those of the magnetic state, whose order, uneven filling of the orbitals or slight distortion can give a site a gradient or an asymmetry that the structure's symmetry forbids. Where it makes a site's atoms differ, the largest is given. An NQR line leaves out the hyperfine field of that order, which would split it.", "The remaining notes are on the crystal's structure and ground state.", "r²SCAN can give a metal moments that are too large, or that the real one lacks, and can choose the wrong order."], "caution": "Some of these results are doubtful; see the notes after them.", "values": {"sites": {"Ca1": {"Vzz_1e21_V_per_m2": 2.94, "asymmetry": 0.0, "isotope": "43Ca", "quadrupole_coupling_size_MHz": 2.9, "highest_NQR_line_MHz": 0.621}, "Ca2": {"Vzz_1e21_V_per_m2": 0.0}, "Ni1": {"Vzz_1e21_V_per_m2": 1.05, "asymmetry": 0.0, "isotope": "61Ni", "quadrupole_coupling_size_MHz": 4.12, "highest_NQR_line_MHz": 2.06}, "Ni2": {"Vzz_1e21_V_per_m2": -1.35, "asymmetry": 0.69, "isotope": "61Ni", "quadrupole_coupling_size_MHz": 5.27, "highest_NQR_line_MHz": 2.84}, "Cu": {"Vzz_1e21_V_per_m2": -6.33, "asymmetry": 0.0, "Vzz_axis": "along c", "isotope": "63Cu", "quadrupole_coupling_size_MHz": 33.7, "highest_NQR_line_MHz": 16.8}}}, "structure": {"cell": {"a": 4.971, "c": 24.142}, "sites": [["Ca", "3a", 0, 0, 0], ["Ca", "6c", 0, 0, 0.1386], ["Ni", "6c", 0, 0, 0.3323], ["Ni", "18h", 0.1672, 0.8328, 0.2537], ["Cu", "3b", 0, 0, 0.5]], "relaxed_in": "r²SCAN", "starting_structure": "a calculated one from the Open Quantum Materials Database"}, "ground_state": {"method": "r²SCAN", "program": "our DFT code", "energy_above_hull_meV_per_atom": 3, "magnetic_order": "ferromagnetic", "kind_of_order_is_decided_in_this_method": false}, "notes_on_the_results": {"notes": ["By Löwdin's projections, Cu's d orbitals hold 9.73 electrons, and dxy + dx²−y² − (dxz + dyz)/2 − dz² is +0.03, with z along the axis of Vzz. These counts move charge from anions to cations, so they compare only between sites with like neighbours, and to about 0.03 electron. A positive imbalance makes Vzz more positive, but uneven p orbitals, which aren't counted, often outweigh it.", "At Ca2, Vzz is under 0.005 in size, and is counted as zero.", "The gradient at Ni1 and Ni2 is less sure than the known error says. In our repeats of gradients over 0.3 × 10²¹ V/m² that passed our other checks, our DFT code's and VASP's sizes differed by over a quarter at 17 of 48 sites of Ni and 12 of 44 of Ir, against 4% of all others.", "At Ca1, Ni1 and Ni2, a coarser mesh of k-points may change the gradient by up to a quarter, or by 0.04 × 10²¹ V/m² where it is small.", "The remaining notes are on the crystal's structure and ground state.", "The magnetic order is undecided, since the lowest states are too close to rank with confidence."]}, "run_times": {"this_property": ["Our DFT code, r²SCAN single point with electric field gradients, 2 runs (12 atoms, spin-polarised): 34 s (500 k-points) and 65 s (1,323 k-points) on 16 vCPUs (AMD EPYC).", "Our DFT code, r²SCAN single point (12 atoms, 512 k-points, spin-polarised): 49 s on 16 vCPUs (AMD EPYC).", "Together these used 39 vCPU-minutes."]}}